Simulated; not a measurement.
{"conductor": "Ir (fcc)", "grain_boundary": "asymmetric 35.4° boundary (1 -4 1)/(-11 -4 5) (Σ27)", "guest": "C", "series": ["One C atom in each repeat of the asymmetric 35.4° boundary (1 -4 1)/(-11 -4 5) (Σ27) of Ir (fcc)"], "method_of_the_energies": "Plane-wave PAW DFT in our DFT code, at 0 K, without vibrations or spin–orbit coupling. The periodic cell has 200 atoms, and two boundaries about 15 Å apart, which an inversion makes alike. r²SCAN relaxed its atoms (to 0.015 eV/Å, on a coarser mesh, and without the program's test for saddles) and its third vector. The energies are single points on a mesh of 22 k-points in the whole zone, in a single layer along the normal, with a Gaussian smearing of 0.15 eV extrapolated to none, and with the search for lower electronic states on. Those in PBEsol and RPBE are on r²SCAN's structures, scaled evenly to each method's own bulk volume. The plane waves fade out smoothly around 570 eV in r²SCAN, 510 eV in PBEsol and 510 eV in RPBE. The segregation energy is the cost of moving the guest to the boundary from the perfect crystal, so a negative one favours the boundary. In the perfect crystal the guest has the lowest of 3 forms that r²SCAN relaxed, in holes that a learned potential proposed or in an atom's place. That cell is fixed, and has 144 sites and 70 k-points. Any of the host's atoms that are gained or lost count at the bulk's energy. The clean boundary has the same cutoffs and k-points.", "method_of_the_resistance": "Landauer transmission at zero bias between two semi-infinite perfect crystals, from plane-wave PAW DFT in our DFT code, in r²SCAN, PBEsol, LAK (the meta-GGA of Lebeda, Aschebrock and Kümmel) and PBEsol+SOC (with spin–orbit coupling), all on one structure. The junction's potential comes from a slab of 298 atoms, with about 15 Å or more of each crystal, k-points that span 38 Å or more, a Gaussian smearing of 0.1 eV and no search for lower electronic states. Each crystal's potential comes from a bulk run of its own. The plane waves fade out smoothly around 570 eV in r²SCAN, 510 eV in PBEsol, 570 eV in LAK and 510 eV in PBEsol+SOC. The conductance per area, G, is averaged over the electrons' energies at 300 K, with the atoms at rest, and is summed over 50 inequivalent k-points in r²SCAN, on a fixed mesh of 12×8. With G₁ and G₂ the perfect crystals' ballistic conductances, the specific resistance is 1/G − (1/G₁ + 1/G₂)/2, a formula that takes the arriving electrons' directions to be randomised. 1 fΩ m² is 10⁻¹⁵ Ω m². The junction is one boundary of the periodic cell, cut midway to the next on each side, and not relaxed again. The program's second, refined self-consistent run was left out.", "structure_found_by": "The clean boundary is the lowest that r²SCAN relaxed after a search on learned potentials. The learned potential PET-MAD relaxed one C atom in each of 173 of the boundary's holes, which gave 148 unlike sites that lie within 4 Å of its plane and beside a disturbed atom. This series takes that potential's three lowest, and others spread evenly over its ranks. This one was number 105 from the lowest, and r²SCAN relaxed it, with no annealing. The guests repeat with the cell.", "tests": "For three lone O and C atoms at such boundaries in Ru and Cu, finer meshes at the boundary changed the segregation energy by at most 0.025 eV (2.5%). A finer sum over k-points, with 15 Å of each crystal in place of 11, changed the added resistance by at most 3% of itself. Thicker grains weren't tested with a guest. Without one, grains about 1.7 times as thick changed the resistance by 7% in MoSi2, by 4% in Cu and by under 2% in seven other conductors. On 15 ordered grain boundaries in 11 conductors, 25 Å of each crystal in the slab changed the resistance by at most 0.5%. As a second code, SIESTA with TBtrans repeated 21 of our smaller general boundaries and faults in PBEsol, on the same structures and by the same formula. Of those, 9 had guests, and all were drawn at random. Our DFT code's whole resistance differed from SIESTA's by a median 0.9%, and by at most 19%.", "lab_check": "We found no usable measurement of what a known amount of an impurity adds to a boundary's resistance. On elemental metals' clean boundaries this method missed its lab check, as in earlier studies, since real polycrystals resisted up to several times as much. These energies haven't been compared with measurements.", "geometry": {"chosen": "At random, from the boundaries with unlike planes on the two sides that fit a small periodic cell, are turned by over 15° and lie over 10° from a symmetric one, leaving out those near Σ3 to Σ11. It stands for a general boundary, but isn't a draw from a real film's.", "lower grain": {"plane": "(1 -4 1)", "along_x": "[1 0 -1]"}, "upper grain": {"plane": "(-11 -4 5)", "along_x": "[1 -4 -1]"}, "disorientation_deg": 35.4, "that_smallest_equivalent_rotation's_axis_from_the_boundary's_normal_deg": 18, "sigma": 27, "largest_strain_of_either_grain_in_the_plane_percent": 0.0, "r²SCAN_lattice_constants_A": [3.845, 3.845, 3.845]}, "guests_per_nm2": 1.06, "segregation_energy_eV": {"r²SCAN": -0.58, "PBEsol": -0.51, "RPBE": -0.5}, "second_code": {"about": "The segregation energy in eV, from r²SCAN single points without spin in both programs, on the same structures and the same coarser k-points. VASP's cutoff is 600 eV.", "our DFT code": -0.531, "VASP": -0.51, "difference_percent": -4.0}, "resistance": {"r²SCAN": {"specific_resistance_fOhm_m2": 0.683, "conductance_per_fOhm_m2": 0.8516, "perfect_crystal's_ballistic_conductance_per_fOhm_m2": {"lower grain": 2.06, "upper grain": 2.02}, "percent_of_channels_reflected": {"lower grain": 58.6, "upper grain": 57.7}, "percent_that_must_reflect_for_want_of_a_channel_at_the_same_wavevector_of_this_cell": {"lower grain": 5.0, "upper grain": 3.0}, "change_in_the_resistance_on_every_other_k_point_percent": 1.7}, "PBEsol": {"specific_resistance_fOhm_m2": 0.668, "conductance_per_fOhm_m2": 0.8655, "perfect_crystal's_ballistic_conductance_per_fOhm_m2": {"lower grain": 2.07, "upper grain": 2.03}, "percent_of_channels_reflected": {"lower grain": 58.2, "upper grain": 57.4}, "percent_that_must_reflect_for_want_of_a_channel_at_the_same_wavevector_of_this_cell": {"lower grain": 5.0, "upper grain": 3.0}, "change_in_the_resistance_on_every_other_k_point_percent": 1.5}, "LAK": {"specific_resistance_fOhm_m2": 0.715, "conductance_per_fOhm_m2": 0.8235, "perfect_crystal's_ballistic_conductance_per_fOhm_m2": {"lower grain": 2.02, "upper grain": 1.98}, "percent_of_channels_reflected": {"lower grain": 59.3, "upper grain": 58.5}, "percent_that_must_reflect_for_want_of_a_channel_at_the_same_wavevector_of_this_cell": {"lower grain": 5.0, "upper grain": 3.0}, "change_in_the_resistance_on_every_other_k_point_percent": 2.0}, "PBEsol+SOC": {"specific_resistance_fOhm_m2": 0.706, "conductance_per_fOhm_m2": 0.8174, "perfect_crystal's_ballistic_conductance_per_fOhm_m2": {"lower grain": 1.94, "upper grain": 1.93}, "percent_of_channels_reflected": {"lower grain": 57.8, "upper grain": 57.5}, "percent_that_must_reflect_for_want_of_a_channel_at_the_same_wavevector_of_this_cell": {"lower grain": 4.0, "upper grain": 3.0}, "change_in_the_resistance_on_every_other_k_point_percent": 0.3}}, "its_range_across_methods_as_percent_of_their_mean": 6.8, "resistivity_that_one_such_boundary_across_a_line_every_10_nm_would_add_uOhm_cm": {"r²SCAN": 6.83, "PBEsol": 6.68, "LAK": 7.15, "PBEsol+SOC": 7.06}, "the_clean_boundary": {"r²SCAN_energy_J_m2": 1.98, "specific_resistance_fOhm_m2": {"r²SCAN": 0.622, "PBEsol": 0.611, "LAK": 0.649, "PBEsol+SOC": 0.649}}, "added_resistance": {"fOhm_m2": {"r²SCAN": 0.061, "PBEsol": 0.057, "LAK": 0.066, "PBEsol+SOC": 0.057}, "as_percent_of_the_clean": {"r²SCAN": 9.8, "PBEsol": 9.4, "LAK": 10.1, "PBEsol+SOC": 8.8}, "agreement": "Every method has the resistance rise.", "fOhm_m2_on_every_other_k_point": {"r²SCAN": 0.063, "PBEsol": 0.06, "LAK": 0.069, "PBEsol+SOC": 0.058}}, "the_boundary": {"about": "In r²SCAN, against the perfect crystal with as many atoms. An atom is disturbed if its dozen or so nearest neighbours lie, as a root mean square, over 0.27 Å from their places on either side. Those counts, the distances and the holes are of the host's atoms alone. A guest's neighbours reach to 1.25 times its shortest bond to another element, allowing for the atoms' sizes.", "guests": [{"height_over_the_boundary's_plane_A": 3.2, "neighbours_A": [["Ir", 1.98], ["Ir", 2.0], ["Ir", 2.02], ["Ir", 2.02], ["Ir", 2.05], ["Ir", 2.29]], "Voronoi_volume_A3": 8.8, "Bader_charge_e": -0.64}], "the_guest_in_the_bulk": {"sort": "an added atom", "neighbours_A": [["Ir", 2.03], ["Ir", 2.03], ["Ir", 2.03], ["Ir", 2.03], ["Ir", 2.03], ["Ir", 2.03]], "Voronoi_volume_A3": 8.4, "Bader_charge_e": -0.67}, "farthest_that_a_host_atom_moved_A": 0.39, "with_the_guests": {"repeat's_area_A2": 94.1, "excess_volume_A3_per_A2": 0.46, "disturbed_atoms_per_nm2": 39.3, "thickness_of_their_layer_A": 6.7, "change_in_pairs_within_3.28_A_per_nm2": {"Ir–Ir": -25.5}, "shortest_distances_A": {"Ir–Ir": {"here": 2.49, "in_the_bulk": 2.72}}, "roomiest_hole's_distance_to_its_atoms_A": {"here": 2.18, "in_the_bulk": 1.92}}, "clean": {"repeat's_area_A2": 94.1, "excess_volume_A3_per_A2": 0.39, "disturbed_atoms_per_nm2": 39.3, "thickness_of_their_layer_A": 6.6, "change_in_pairs_within_3.28_A_per_nm2": {"Ir–Ir": -24.4}, "shortest_distances_A": {"Ir–Ir": {"here": 2.48, "in_the_bulk": 2.72}}, "roomiest_hole's_distance_to_its_atoms_A": {"here": 2.18, "in_the_bulk": 1.92}}}, "structure": {"repeat_in_the_plane_A": [[8.1564, 0.0, 0.0], [2.7188, 11.5349, 0.0]], "lower_crystal": {"fills_the_heights_below_A": 0.0, "vectors_A": [[-2.7188, 0.0, 0.0], [0.0, -11.5349, 0.0], [1.3594, -4.4858, 0.4531]], "atoms_A": [["Ir", 0.68, 2.243, -0.227]]}, "atoms_between_A": [["Ir", 10.218, 9.294, 0.254], ["Ir", 7.481, 9.31, 0.275], ["Ir", 4.759, 9.304, 0.276], ["Ir", 6.118, 4.79, 0.623], ["Ir", 8.828, 4.81, 0.665], ["Ir", 3.404, 4.804, 0.666], ["Ir", 2.022, 0.311, 1.111], ["Ir", 4.751, 0.328, 1.131], ["Ir", 7.479, 0.321, 1.148], ["Ir", 8.834, 7.389, 1.595], ["Ir", 6.115, 7.368, 1.628], ["Ir", 3.41, 7.394, 1.639], ["Ir", 7.454, 2.866, 1.976], ["Ir", 4.764, 2.865, 1.979], ["Ir", 2.035, 2.861, 1.996], ["Ir", 8.876, 9.915, 2.505], ["Ir", 6.094, 9.927, 2.529], ["Ir", 3.427, 9.955, 2.558], ["Ir", 2.022, 5.433, 2.903], ["Ir", 7.47, 5.46, 2.915], ["Ir", 4.78, 5.446, 2.924], ["Ir", 3.344, 0.95, 3.392], ["Ir", 6.124, 0.955, 3.394], ["Ir", 0.687, 0.955, 3.45], ["Ir", 7.487, 8.027, 3.897], ["Ir", 2.037, 8.003, 3.899], ["Ir", 4.768, 8.046, 3.987], ["Ir", 3.42, 3.512, 4.185], ["Ir", 8.764, 3.504, 4.188], ["Ir", 6.113, 3.504, 4.26], ["Ir", 7.487, 10.583, 4.639], ["Ir", 10.225, 10.592, 4.776], ["Ir", 4.732, 10.685, 4.97], ["Ir", 3.399, 6.085, 5.067], ["Ir", 8.841, 6.095, 5.165], ["Ir", 6.154, 6.131, 5.261], ["Ir", 4.722, 1.655, 5.528], ["Ir", 7.485, 1.632, 5.652], ["Ir", 1.959, 3.918, 6.236], ["Ir", 6.131, 8.634, 6.244], ["Ir", 3.169, 8.486, 6.304], ["Ir", 7.472, 4.186, 6.438], ["Ir", 4.838, 4.131, 6.524], ["Ir", 8.777, 9.721, 6.713], ["Ir", 1.781, 1.342, 6.825], ["Ir", 6.65, 11.195, 6.938], ["Ir", 9.053, 7.338, 7.46], ["Ir", 3.1, 5.85, 7.539], ["Ir", 4.456, 10.274, 7.768], ["Ir", 7.632, 0.242, 7.857], ["Ir", 6.652, 6.381, 7.939], ["Ir", 5.351, 1.712, 8.038], ["Ir", 3.135, 3.227, 8.34], ["Ir", 9.008, 4.874, 8.393], ["Ir", 4.545, 7.788, 8.621], ["Ir", 2.224, 9.257, 8.787], ["Ir", 6.604, 3.801, 8.984], ["Ir", 8.12, 10.742, 9.013], ["Ir", 3.121, 0.719, 9.171], ["Ir", 0.838, 2.109, 9.202], ["Ir", 4.51, 5.238, 9.609], ["Ir", 2.24, 6.773, 9.778], ["Ir", 8.063, 8.166, 9.845], ["C", 8.307, 3.847, 9.982], ["Ir", 5.871, 9.672, 10.046], ["Ir", 3.591, 11.158, 10.159], ["Ir", 6.754, 1.126, 10.309], ["Ir", 4.555, 2.641, 10.507], ["Ir", 2.305, 4.142, 10.704], ["Ir", 8.102, 5.692, 10.844], ["Ir", 5.873, 7.124, 10.92], ["Ir", 3.609, 8.62, 11.09], ["Ir", 9.483, 10.109, 11.241], ["Ir", 4.51, 0.065, 11.407], ["Ir", 2.26, 1.538, 11.592], ["Ir", 8.11, 3.003, 11.784], ["Ir", 5.858, 4.571, 11.864], ["Ir", 3.599, 6.068, 12.005], ["Ir", 9.483, 7.578, 12.178], ["Ir", 7.22, 9.047, 12.3], ["Ir", 4.959, 10.53, 12.454], ["Ir", 8.137, 0.476, 12.604], ["Ir", 5.878, 1.979, 12.765], ["Ir", 3.615, 3.478, 12.916], ["Ir", 1.346, 4.987, 13.1], ["Ir", 7.23, 6.488, 13.226], ["Ir", 4.967, 7.974, 13.354], ["Ir", 2.698, 9.467, 13.518], ["Ir", 8.594, 10.957, 13.678], ["Ir", 3.607, 0.924, 13.833], ["Ir", 1.346, 2.408, 13.996], ["Ir", 7.239, 3.921, 14.155], ["Ir", 4.971, 5.411, 14.275], ["Ir", 2.693, 6.911, 14.405], ["Ir", 8.589, 8.409, 14.591], ["Ir", 6.325, 9.897, 14.738], ["Ir", 4.06, 11.379, 14.87], ["Ir", 7.23, 1.355, 15.054], ["Ir", 4.97, 2.839, 15.182], ["Ir", 2.704, 4.332, 15.328]], "upper_crystal": {"fills_the_heights_above_A": 15.413, "vectors_A": [[8.1564, 0.0, 0.0], [2.7188, 11.5349, 0.0], [-2.2657, 1.4953, 0.151]], "atoms_A": [["Ir", 2.7, 4.34, 15.337]]}}, "run_times": ["relaxations of the guest in the boundary's holes, on the learned potential PET-MAD (200 atoms): 904 s on 32 vCPUs (AMD EPYC).", "r²SCAN relaxation of the boundary with its guest, in our DFT code (200 atoms): 18 s on one H100.", "r²SCAN relaxation of the clean boundary, in our DFT code (198 atoms): 70 s on 32 vCPUs (AMD EPYC).", "relaxations of the guest in the perfect crystal's holes, on the learned potential PET-MAD (145 atoms): 71 s on 32 vCPUs (AMD EPYC).", "r²SCAN relaxation of the guest in the perfect crystal, in our DFT code, 3 runs (144 to 145 atoms): 13 to 32 s each on one H200.", "r²SCAN single point of the perfect supercell, in our DFT code, 2 runs (144 atoms): 12 to 70 s each on one H200.", "r²SCAN single point of the guest in the perfect crystal, in our DFT code (145 atoms): 108 s on one H200.", "PBEsol relaxation of the bulk, in our DFT code (1 atoms): 6 s on 16 vCPUs (AMD EPYC).", "PBEsol single point of the guest in the perfect crystal, in our DFT code (145 atoms): 63 s on one H200.", "PBEsol single point of the perfect supercell, in our DFT code (144 atoms): 47 s on one H200.", "RPBE relaxation of the bulk, in our DFT code (1 atoms): 9 s on 16 vCPUs (AMD EPYC).", "RPBE single point of the guest in the perfect crystal, in our DFT code (145 atoms): 61 s on one H200.", "RPBE single point of the perfect supercell, in our DFT code (144 atoms): 40 s on one H200.", "r²SCAN single point of the bicrystal with its guests, in our DFT code (200 atoms): 91 s on one H100.", "r²SCAN single points of the grains' perfect crystals, in our DFT code (1 atoms): 15 s on one H200.", "PBEsol single point of the bicrystal with its guests, in our DFT code (200 atoms): 2,020 s on 32 vCPUs (Intel Xeon).", "PBEsol single points of the grains' perfect crystals, in our DFT code (1 atoms): 12 s on one H100.", "RPBE single point of the bicrystal with its guests, in our DFT code (200 atoms): 920 s on 32 vCPUs (AMD EPYC).", "RPBE single points of the grains' perfect crystals, in our DFT code (1 atoms): 11 s on one H100.", "r²SCAN single point of the bicrystal, in our DFT code (198 atoms): 78 s on one H200.", "PBEsol single point of the bicrystal, in our DFT code (198 atoms): 35 s on one H100.", "RPBE single point of the bicrystal, in our DFT code (198 atoms): 37 s on one H100.", "r²SCAN transmission in our DFT code, 2 runs (297 to 298 atoms): 262 to 276 s each on one H100.", "PBEsol transmission in our DFT code, 2 runs (297 to 298 atoms): 237 to 238 s each on one H100.", "LAK transmission in our DFT code, 2 runs (297 to 298 atoms): 265 to 279 s each on one H100.", "transmission in our DFT code, with no result as it ran out of memory, 2 runs: 141 to 172 s each on one H100.", "PBEsol+SOC transmission in our DFT code, in which at least one calculation stopped for want of memory, 2 runs: 4 to 10 s each on 32 vCPUs (AMD EPYC, Intel Xeon).", "PBEsol+SOC transmission in our DFT code, 2 runs (297 to 298 atoms): 2,487 to 2,799 s each on one H100.", "r²SCAN relaxation of the boundary with its guests taken out again, in our DFT code (198 atoms): 325 s on 32 vCPUs (Intel Xeon)."]}